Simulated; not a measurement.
{"formula": "MgGaN", "space_group": "P4/nmm", "property": "surface energy and work function", "of": {"face": "(0 0 1)", "termination": "Mg, with N at 0.25 Å beneath it as cut"}, "method": {"name": "r²SCAN on a slab", "program": "dft", "known_error": "In our r²SCAN tests, work functions were 0.2 eV too low on average and up to 0.7 (37 faces of 16 crystals), and five elements' mean surface energies within 21% of measurement; compounds' are untested."}, "notes": ["The surface stress is rough: in our test on one face of a metal, it went from 0.8 to 1.9 N/m with the mesh and the thickness.", "The cut breaks 19.8 Mg–N (2.14 Å) bonds per nm², for the two new faces together.", "The slab is bare and stoichiometric. A learned potential (PET-OMat) chose its cut and starting positions, from which r²SCAN relaxed it. A reconstruction may have been missed, and no other thickness was tried."], "structure": {"origin_choice": 2, "cell": {"a": 3.176, "c": 7.443}, "sites": [["Mg", "2c", 0.25, 0.25, 0.1271], ["Ga", "2c", 0.25, 0.25, 0.5909], ["N", "2c", 0.25, 0.25, 0.8401]], "relaxed_in": "r²SCAN", "starting_structure": "a guess, made by putting other elements into another crystal's structure, and relaxing or resizing it with learned potentials", "slab": {"atoms": 12, "thickness_A": 14.9, "surface_cell": {"a": 3.18, "b": 3.18, "gamma": 90.0}}}, "values": {"surface_energy_J_per_m2": 1.18, "work_function_eV": 2.64, "tensile_surface_stress_averaged_over_directions_N_per_m": 3.0, "outer_atoms_move_out_from_slab_middle_A": {"Mg": -0.06}}, "ground_state": {"method": "r²SCAN", "program": "dft", "energy_above_hull_meV_per_atom": 70, "magnetic_order": "none"}, "notes_on_the_results": {"notes": ["Another cut of this face gives 1.34 J/m²."]}, "run_times": {"this_property": ["The learned potential PET-OMat, first guess at the structure, which DFT may not use (6 atoms): 10 s on 4 vCPUs (AMD EPYC).", "The learned potential PET-OMat, screening and relaxations of candidate slabs, 3 runs (at most 112 atoms): from 19 s (1 face) to 2.9 min (14 faces) on 16 vCPUs, summing to 3.9 min.", "r²SCAN relaxation in a fixed cell, 5 runs (cell with vacuum): from 8 s (12 atoms, 144 k-points, 4 steps) to 51 s (60 atoms, 30 k-points, 6 steps) on 16 vCPUs, summing to 1.8 min.", "r²SCAN single point, 4 runs: from 11 s (12 atoms, 1,512 k-points) to 69 s (60 atoms, 72 k-points, cell with vacuum) on 16 vCPUs, summing to 2.4 min.", "r²SCAN single point, 5 runs: from 14 s (6 atoms, 2,916 k-points) to 34 s (6 atoms, 3,016 k-points) on 4 vCPUs (AMD EPYC), summing to 97 s.", "Together these used 2.3 vCPU-hours.", "These runs were for 5 cuts of its faces together."]}}